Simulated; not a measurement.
{"formula": "SrSc2Se4", "space_group": "Cmcm", "property": "effective masses", "method": {"name": "r²SCAN+rVV10 without spin–orbit coupling or phonons, as the bare bands' conductivity masses, averaged over each edge's carriers at 300 K", "program": "The DFT code and BoltzTraP2 26.3.1", "known_error": "In our tests against HSE06 with spin–orbit coupling, r²SCAN's mean masses were 8% off for the electrons of 12 semiconductors and 13% off for the holes of nine, which were mostly too light."}, "notes": ["A carrier's mass is the harmonic mean over directions.", "The distance to the next band is the least at one k-point, among the states within 0.1 eV of the edge.", "Coordinates of k are in the reciprocal axes of the conventional cell."], "caution": "The crystal's structure or ground state is in some doubt; see the notes after the results.", "structure": {"cell": {"a": 3.958, "b": 12.882, "c": 13.45}, "sites": [["Sr", "4c", 0, 0.1108, 0.25], ["Sc", "8f", 0, 0.3652, 0.067], ["Se", "4a", 0, 0, 0], ["Se", "4c", 0, 0.4346, 0.25], ["Se", "8f", 0, 0.2689, 0.6115]], "relaxed_in": "r²SCAN+rVV10", "starting_structure": "a calculated one from the Alexandria database"}, "values": {"electron_mass_mₑ": 0.58, "electron_masses_by_direction_mₑ": {"along a": 0.32, "along b": 0.78, "along c": 1.3}, "electron_density_of_states_mass_mₑ": 0.67, "effective_density_of_conduction_states_at_300_K_per_cm3": 1.4e+19, "conduction_bottom_at": "zone-boundary point k = (0, 1, 0)", "distance_to_the_next_conduction_band_eV": 0.13, "hole_mass_mₑ": 0.72, "hole_masses_by_direction_mₑ": {"along c": 0.4, "along b": 1.1, "along a": 1.4}, "hole_density_of_states_mass_mₑ": 0.81, "effective_density_of_valence_states_at_300_K_per_cm3": 1.8e+19, "valence_top_at": "Γ", "distance_to_the_next_valence_band_eV": 0.0}, "ground_state": {"method": "r²SCAN+rVV10", "program": "dft", "energy_above_hull_meV_per_atom": 29, "magnetic_order": "none"}, "notes_on_the_results": {"notes": ["The remaining notes are on the crystal's structure and ground state.", "The crystal lies 29 meV per atom above another structure of this formula, one built by analogy with a form of SrLu₂Se₄, in space group Pnma.", "At its size, the gap in r²SCAN+rVV10 is typically 20 to 40% too narrow, by our tests, and can be under half the real one."]}, "run_times": {"this_property": ["r²SCAN+rVV10 single point with band energies, 6 runs (14 atoms, 80 k-points): from 11 s (bands at 48 k-points) to 28 s (bands at 320 k-points) on 16 vCPUs (AMD EPYC), summing to 1.8 min.", "BoltzTraP2, band interpolation and Boltzmann transport (14 atoms, 6 bands, 443 irreducible k-points): 19 s on 4 vCPUs (AMD EPYC).", "Together these used 30 vCPU-minutes."]}}